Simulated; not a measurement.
{"formula": "Sr2NiCu", "space_group": "P6_3/mmc", "property": "one free layer's structure and bands, and the energy to peel it off the crystal", "method": {"name": "r²SCAN+rVV10", "program": "dft", "known_error": "Layers with moments or a Hubbard U are all but untested against measurement, and in our tests of r²SCAN+rVV10 on others its exfoliation energies lay within the wide scatter of measurements for three crystals and 35% under the one measurement for a fourth, and of gapless layers only graphene has been compared, whose work function it put 0.3 eV too low."}, "notes": ["The layer's values leave out spin–orbit coupling.", "r²SCAN can give a metal moments that the real one lacks, so the layer's may be false, and so may the bands that it has with them.", "The layer was relaxed with about 14 Å of vacuum between its images, keeping its symmetry, and wasn't tested for distortions or unstable vibrations. Its cell is converged to about 0.3% by its stress, with any steps made between relaxations in fixed cells.", "The space group and the ground state are the bulk crystal's, as are the sizes of the errors in the later notes, though their warnings about the method hold for the layer too."], "caution": "Some of these results are doubtful; see the notes after them.", "values": {"exfoliation_energy_meV_per_Å2": 47.4, "exfoliation_energy_meV_per_atom": 178, "exfoliation_energy_from_a_better_stacking_meV_per_Å2": 47.7, "layer_band_gap_eV": 0.0, "layer_states_at_fermi_level_per_eV_per_atom": 0.66, "layer_work_function_eV": 2.84, "layer_magnetic_order": "ferromagnetic", "layer_net_moment_μB_per_formula_unit": 0.55, "layer_thickness_between_outermost_nuclei_Å": 3.84, "layer_strain_when_freed_percent": 1.0, "layer_spacing_in_the_crystal_Å": 7.82, "shortest_contact_between_layers_Å": 4.54}, "structure": {"free_layer": {"layer_group_in_its_standard_setting": "p-6m2", "cell": {"a": 4.208, "b": 4.208, "gamma": 120.0}, "columns": ["element", "x", "y", "height_Å"], "atoms": [["Sr", 0.6667, 0.3333, -1.92], ["Sr", 0.6667, 0.3333, 1.92], ["Ni", 0.0, 0.0, 0.0], ["Cu", 0.3333, 0.6667, 0.0]], "relaxed_in": "r²SCAN+rVV10"}, "bulk_crystal": {"cell": {"a": 4.168, "c": 15.636}, "sites": [["Sr", "4f", "1/3", "2/3", 0.6233], ["Ni", "2b", 0, 0, 0.25], ["Cu", "2c", "1/3", "2/3", 0.25]], "relaxed_in": "r²SCAN+rVV10", "starting_structure": "a calculated one from the Open Quantum Materials Database"}}, "ground_state": {"method": "r²SCAN+rVV10", "program": "dft", "energy_above_hull_meV_per_atom": 24, "magnetic_order": "none"}, "notes_on_the_results": {"notes": ["Those differ slightly, which adds to the error of any difference between the runs, and can by itself fail a check.", "By an estimate from runs of rigid layers, the crystal would gain 0.3 meV/Å² by sliding its layers to another stacking.", "Unlike the crystal, the free layer has moments, from a start with parallel spins, which alone was tried.", "The shortest contact between the crystal's layers is Sr–Sr, which may be partly a chemical bond, unlike those in the van der Waals crystals of our tests."]}, "run_times": {"this_property": ["r²SCAN+rVV10 single point (8 atoms, 845 k-points): 27 s on 4 vCPUs (AMD EPYC).", "r²SCAN+rVV10 single point, 3 runs (8 atoms, 845 k-points): 12 to 39 s each on 16 vCPUs (AMD EPYC), summing to 75 s.", "r²SCAN+rVV10 single point, 4 runs (4 atoms, 169 k-points, cell with vacuum): from 28 s to 94 s (spin-polarised) on 4 vCPUs (AMD EPYC), summing to 4.7 min.", "r²SCAN+rVV10 relaxation in a fixed cell, 3 runs (4 atoms, 169 k-points, spin-polarised, cell with vacuum, 3 steps): 54 to 60 s each on 16 vCPUs (AMD EPYC), summing to 2.9 min.", "r²SCAN+rVV10 single point with band energies (4 atoms, 169 k-points, bands at 96 k-points, spin-polarised, cell with vacuum): 37 s on 16 vCPUs (AMD EPYC).", "Together these used 96 vCPU-minutes."]}}